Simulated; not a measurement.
{"reaction": "SeBr2 + H2O → SeBr(OH) + HBr", "what": "Exchange of Br in selenium dibromide with H2O, in the gas", "ligands": {"OH": "hydroxo"}, "about": "Each species is calculated as one uncharged molecule in vacuum, in its lowest form found, whatever its form in a real solid, liquid or vapour. Molecules are chosen to fill series, and some have never been made.", "series": ["Exchange of Br in MBr2 with H2O, in the gas", "Exchange of X in SeX2 with H2O, in the gas"], "method": {"program": "Our DFT code, in Gaussian basis sets, with all electrons and scalar relativity (X2C).", "structures": "Shapes, conformers and spins were searched with the learned potential OrbMol-v2. The lowest few of each spin were then relaxed in PBE0-D3(BJ), which also gave the harmonic vibrations. That used x2c-TZVPPall on C and H, and the energies' basis on other atoms.", "energies": "Single points on those structures, each with a search for lower electronic states, in x2c-TZVPPall (quadruple zeta from K on) with added diffuse functions, and with no counterpoise correction. Open shells are unrestricted, and so is a singlet where that lowers it. Each species has the spin that is lowest in ωB97M-V, which is the main method. ωB97M(2) is a double hybrid.", "CCSD(T)": "On restricted Hartree–Fock orbitals, in x2c-TZVPPall, plus MP2's change on going to x2c-QZVPPall with added diffuse functions. Hf to Hg instead have cc-pwCVTZ-PP and cc-pwCVQZ-PP, with core potentials. The valence is correlated, with any shells just under it, and the rest is frozen. It isn't extrapolated to a complete basis.", "ωB97M-V in PySCF": "A repeat in a second code, PySCF, on the same structures, in def2-TZVPPD, which has core potentials beyond Kr and otherwise no relativity.", "thermal_terms": "An ideal gas at 1 bar, of rigid rotors with PBE0-D3(BJ)'s unscaled harmonic vibrations. The entropy of modes under about 100 cm⁻¹ is damped by Grimme's formula. Only one conformer counts, so entropies and free energies of floppy molecules are rough. All the methods share these terms, and the spin–orbit shift.", "charges_and_bond_orders": "Intrinsic charges and spin populations come from our DFT code's own form of intrinsic atomic orbitals, and bond orders are Wiberg–Mayer indices in similar orbitals.", "spin_orbit_coupling": "Only degenerate radicals' first-order lowering is counted, from their PBE0 orbitals, or for a free atom from our DFT code's built-in PBE atom."}, "check_against_measurements": "This reaction counts as unchecked, as the check had too few cases like it. On 30 measured exchange enthalpies (nearly all the mean, per ligand, of replacing all of a centre's halides, methyls or hydrides with HF or water), ωB97M-V is off by a mean of 5 kJ/mol (11%), and passes the marks that were set beforehand.", "check_of_the_search": "Of 139 random reactions that were searched again, with 2.5 times the effort and other random starts, 0 of 263 species and 2 of 32 saddles came out over 4 kJ/mol lower. The largest fall in a barrier was 41 kJ/mol (13%). The reaction enthalpies moved by a mean of 0.1 kJ/mol (0.04%). That leaves out 1 whose repeat hadn't ended.", "products_less_reactants": {"enthalpy_at_298_K_kJ_per_mol": {"ωB97M-V": 59.7, "PBE0-D3(BJ)": 66.8, "r²SCAN-D4": 60.0, "ωB97M(2)": 59.2, "CCSD(T)": 62.5, "ωB97M-V in PySCF": 56.3}, "agreement": "The 6 values agree on its sign. They span 11 kJ/mol, or 18% of ωB97M-V's.", "its_parts_kJ_per_mol": {"ωB97M-V electronic energy": 66.9, "spin–orbit shift": 0.0, "PBE0-D3(BJ) zero-point energy": -5.6, "heating to 298 K": -1.7}, "PBE0-D3(BJ)_entropy_at_298_K_J_per_mol_K": 3, "ωB97M-V_Gibbs_energy_at_1_bar_kJ_per_mol": {"298 K": 59, "500 K": 58, "700 K": 56}, "D3(BJ)_dispersion's_part_of_PBE0's_value_kJ_per_mol": 2.0}, "barrier": {"path": "One step, in the reactant's spin, in which one molecule of the co-reactant binds to the centre, and passes a hydrogen to the leaving ligand's donor atom. No other mechanism was searched, and one may be faster. Any complex of the two reactants isn't calculated here. Where a Lewis acid meets a base such as NH3 or H2O, the barrier from their complex can be higher by 100 kJ/mol or more.", "search": "It's the lowest found in 16 tries with the learned potential OrbMol-v2, refined in PBE0-D3(BJ). It was followed downhill to both sides in PBE0-D3(BJ) too.", "check_against_measurements": "This kind of step is unchecked, as the check had no such case. A check on 9 measured activation energies (of β-hydride elimination from alkyls of B, Al and Ga, and of the decay of SiH4, Si2H6 and GeH4) missed its marks, as only 5 gave a saddle in PBE0. With ωB97M-V added for such saddles, 9 of the same cases give one, and ωB97M-V is off by a mean of 10 kJ/mol (6.3%), and most on Si2H6, whose saddle lies under its products. Its changes between like molecules are 83% off, and too few are clear for a verdict.", "from_the_separate_reactants_to_the_saddle_without_tunnelling": {"enthalpy_at_298_K_kJ_per_mol": {"ωB97M-V": 96.0, "PBE0-D3(BJ)": 85.0, "r²SCAN-D4": 73.2, "ωB97M(2)": 96.0, "CCSD(T)": 100.8, "ωB97M-V in PySCF": 96.2}, "agreement": "The 6 values agree on its sign. They span 28 kJ/mol, or 29% of ωB97M-V's.", "its_parts_kJ_per_mol": {"ωB97M-V electronic energy": 105.2, "spin–orbit shift": 0.0, "PBE0-D3(BJ) zero-point energy": -3.9, "heating to 298 K": -5.3}, "PBE0-D3(BJ)_entropy_at_298_K_J_per_mol_K": -145, "ωB97M-V_Gibbs_energy_at_1_bar_kJ_per_mol": {"298 K": 139, "500 K": 170, "700 K": 200}, "D3(BJ)_dispersion's_part_of_PBE0's_value_kJ_per_mol": -5.3}, "saddle_in_PBE0-D3(BJ)": {"imaginary_wavenumber_cm⁻¹": 593, "breaking": [{"bond": "O–H", "length_Å": 1.196, "order": 0.41}, {"bond": "Se–Br", "length_Å": 2.913, "order": 0.22}], "forming": [{"bond": "Br–H", "length_Å": 1.705, "order": 0.49}, {"bond": "Se–O", "length_Å": 1.899, "order": 0.72}], "moving_hydrogen's_intrinsic_charge_e": 0.29, "centre's_intrinsic_charge_e": 0.48, "atoms_Å": "Se 0.000 0.000 0.000; Br 2.150 -1.622 1.111; Br -1.121 1.725 -1.106; O 1.707 0.788 -0.268; H 2.234 -0.137 0.278; H 1.766 1.559 0.313"}}, "rates": {"method": "Transition-state theory for this one path, with no tunnelling or recrossing, for a free precursor molecule in 100 Pa of the co-reactant. It's capped where the step or its reverse would outrun the collisions of hard spheres 5 Å across. Where the two bind by over about 90 kJ/mol, most of the precursor can be held as their complex, and reacts more slowly than this. It's the forward rate alone, in the high-pressure limit, so a small molecule at a reactor's pressure can be far slower, and a surface far faster. The rates aren't checked against measurements, and an error of 10 kJ/mol changes one 8-fold at 300 °C. The methods share their entropies, whose error can be tenfold too, and isn't in the spread.", "200 °C": {"log10_of_the_rate_per_s": {"ωB97M-V": -8.3, "PBE0-D3(BJ)": -7.1, "r²SCAN-D4": -5.8, "ωB97M(2)": -8.3, "CCSD(T)": -8.8}, "spread_across_methods_in_powers_of_ten": 3.0, "in_ωB97M-V": {"set_by": "the saddle", "ΔH_kJ_per_mol": 96, "log10_of_the_prefactor_of_exp(−ΔH/RT)_per_s": 2.3}}, "300 °C": {"log10_of_the_rate_per_s": {"ωB97M-V": -6.4, "PBE0-D3(BJ)": -5.4, "r²SCAN-D4": -4.3, "ωB97M(2)": -6.4, "CCSD(T)": -6.8}, "spread_across_methods_in_powers_of_ten": 2.5, "in_ωB97M-V": {"set_by": "the saddle", "ΔH_kJ_per_mol": 96, "log10_of_the_prefactor_of_exp(−ΔH/RT)_per_s": 2.4}}, "400 °C": {"log10_of_the_rate_per_s": {"ωB97M-V": -5.1, "PBE0-D3(BJ)": -4.2, "r²SCAN-D4": -3.3, "ωB97M(2)": -5.1, "CCSD(T)": -5.4}, "spread_across_methods_in_powers_of_ten": 2.1, "in_ωB97M-V": {"set_by": "the saddle", "ΔH_kJ_per_mol": 97, "log10_of_the_prefactor_of_exp(−ΔH/RT)_per_s": 2.5}}}, "species": [{"species": "SeBr2", "name": "selenium dibromide", "formula": "Br2Se", "spin": "singlet", "starts_relaxed": {"by the learned potential": 8, "by DFT, until clearly higher": 3}, "in_PBE0-D3(BJ)": {"bonds_to_the_centre": [{"ligand": "Br", "count": 2, "distances_Å": {"Se–Br": 2.3}, "bond_order": 0.99, "relaxed_force_constant_N_per_m": 219, "ligand's_intrinsic_charge_e": -0.11}], "angles_degrees": {"Br–Se–Br": [103]}, "centre's_charge_e": {"intrinsic": 0.22, "Bader": 0.37}, "dipole_moment_D": 0.64, "highest_filled_level_eV": -6.85, "orbital_gap_eV": 3.82, "zero_point_energy_kJ_per_mol": 4.3, "entropy_at_298_K_J_per_mol_K": 317, "strongest_harmonic_infrared_bands_[cm⁻¹,km/mol]": [[306, 30]], "atoms_Å": "Se 0.000 0.000 0.000; Br 1.222 -1.795 0.757; Br -2.119 -0.473 0.758"}}, {"species": "H2O", "name": "water", "formula": "H2O", "smiles": "O", "spin": "singlet"}, {"species": "SeBr(OH)", "name": "bromo(hydroxo)selenium", "formula": "HBrOSe", "spin": "singlet", "starts_relaxed": {"by the learned potential": 24, "by DFT, until clearly higher": 3}, "in_PBE0-D3(BJ)": {"bonds_to_the_centre": [{"ligand": "Br", "count": 1, "distances_Å": {"Se–Br": 2.314}, "bond_order": 0.95, "relaxed_force_constant_N_per_m": 210, "ligand's_intrinsic_charge_e": -0.16}, {"ligand": "OH", "count": 1, "distances_Å": {"Se–O": 1.777}, "bond_order": 0.93, "relaxed_force_constant_N_per_m": 376, "ligand's_intrinsic_charge_e": -0.3}], "angles_degrees": {"Br–Se–O": [102]}, "centre's_charge_e": {"intrinsic": 0.46, "Bader": 0.69}, "dipole_moment_D": 1.6, "highest_filled_level_eV": -6.76, "orbital_gap_eV": 4.42, "zero_point_energy_kJ_per_mol": 39.5, "entropy_at_298_K_J_per_mol_K": 310, "strongest_harmonic_infrared_bands_[cm⁻¹,km/mol]": [[306, 13], [457, 98], [691, 80], [1123, 56], [3841, 104]], "atoms_Å": "Se 0.000 0.000 0.000; Br 1.422 -1.447 1.112; O -1.190 -1.120 -0.698; H -0.832 -1.446 -1.530"}}, {"species": "HBr", "name": "hydrogen bromide", "formula": "HBr", "smiles": "Br", "spin": "singlet"}], "run_times": ["search over shapes, conformers and spins, with the learned potential OrbMol-v2, 4 runs (2 to 4 atoms): 10 to 23 s each on 4 vCPUs (AMD EPYC).", "PBE0-D3(BJ) relaxations and vibrations, in our DFT code, 4 runs (2 to 4 atoms): 6 to 152 s each on 4 vCPUs (AMD EPYC).", "single points in four functionals, with PBE0's charges and bond orders, in our DFT code, 5 runs (2 to 6 atoms): 10 to 149 s each on 4 vCPUs (AMD EPYC).", "CCSD(T) in a triple-zeta basis, and MP2 in a quadruple-zeta one, in our DFT code, 3 runs (3 to 6 atoms): 13 to 56 s each on 8 vCPUs (AMD EPYC).", "CCSD(T) in a triple-zeta basis, and MP2 in a quadruple-zeta one, in our DFT code, 2 runs (2 to 3 atoms): 3 s each on 4 vCPUs (AMD EPYC).", "search for the saddle point, with the learned potential OrbMol-v2 (6 atoms): 76 s on 4 vCPUs (AMD EPYC).", "PBE0-D3(BJ) saddle search and vibrations, in our DFT code (6 atoms): 376 s on 4 vCPUs (AMD EPYC)."]}